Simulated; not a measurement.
{"formula": "C24H24CuN6O14S2", "space_group": "P-1", "property": "band gap", "method": {"name": "HSE06, without phonons or spin–orbit coupling", "program": "dft", "known_error": "In our tests on nine magnetic oxides of copper, HSE06's gap was always wider than the measured one, by 1.4 eV on average."}, "notes": ["The least direct gap is taken within one spin.", "Excitations within a partly filled d shell can absorb light far below this gap.", "Coordinates of k are in the reciprocal axes of the conventional cell.", "The remaining notes are on the crystal's structure and ground state.", "r²SCAN binds monovalent Cu in oxides too weakly against divalent Cu and the metal, by about 0.1 eV for each Cu atom in our test against measurement. So it makes Cu₂O unstable against CuO and Cu, though the real one is stable.", "r²SCAN+rVV10 can choose the wrong magnetic order, or give one to a crystal that really has none."], "caution": "The crystal's structure or ground state is in some doubt; see the notes after the results.", "structure": {"cell": {"a": 8.225, "b": 8.733, "c": 11.489, "alpha": 112.67, "beta": 89.15, "gamma": 110.64}, "sites": [["N", "2i", 0.1951, 0.7782, 0.9102], ["N", "2i", 0.1964, 0.9429, 0.9312], ["N", "2i", 0.3579, 0.2072, 0.9053], ["H", "2i", 0.0091, 0.8014, 0.2963], ["H", "2i", 0.0352, 0.3624, 0.0437], ["H", "2i", 0.0759, 0.6018, 0.5985], ["H", "2i", 0.2187, 0.4916, 0.1203], ["H", "2i", 0.268, 0.4991, 0.8649], ["H", "2i", 0.2718, 0.2673, 0.9466], ["H", "2i", 0.2855, 0.4247, 0.3273], ["H", "2i", 0.3191, 0.5013, 0.7142], ["H", "2i", 0.3552, 0.011, 0.6434], ["H", "2i", 0.41, 0.327, 0.4285], ["H", "2i", 0.4487, 0.2629, 0.8577], ["H", "2i", 0.4896, 0.6023, 0.8444], ["Cu", "1a", 0, 0, 0], ["C", "2i", 0.0839, 0.7203, 0.4869], ["C", "2i", 0.1154, 0.9105, 0.3673], ["C", "2i", 0.1438, 0.0898, 0.2368], ["C", "2i", 0.1705, 0.8913, 0.4734], ["C", "2i", 0.1985, 0.0696, 0.3524], ["C", "2i", 0.3109, 0.0285, 0.563], ["C", "2i", 0.3255, 0.7475, 0.8556], ["C", "2i", 0.3298, 0.0419, 0.8928], ["C", "2i", 0.3408, 0.2052, 0.4411], ["C", "2i", 0.3531, 0.5772, 0.8174], ["C", "2i", 0.3985, 0.1848, 0.5456], ["C", "2i", 0.4476, 0.6706, 0.3614], ["O", "2i", 0.0156, 0.4149, 0.6019], ["O", "2i", 0.0419, 0.948, 0.1479], ["O", "2i", 0.1246, 0.7265, 0.5988], ["O", "2i", 0.1585, 0.4121, 0.0346], ["O", "2i", 0.2021, 0.2388, 0.2287], ["O", "2i", 0.3623, 0.5448, 0.4], ["O", "2i", 0.4066, 0.6698, 0.2587], ["S", "2i", 0.4682, 0.9294, 0.8279]], "relaxed_in": "r²SCAN+rVV10", "starting_structure": "a measured one from the Crystallography Open Database"}, "values": {"band_gap_eV": 3.42, "gap_type": "indirect, but nearly direct", "valence_top_at": "zone-boundary point k = (0, 0.5, −0.5)", "conduction_bottom_at": "zone-boundary point k = (0, 0, 0.5)", "least_direct_gap_eV": 3.44, "least_direct_gap_at": "zone-boundary point k = (0, 0, 0.5)", "sizes_of_the_largest_moments_within_atomic_spheres_μB": {"Cu": 0.72}}, "ground_state": {"method": "r²SCAN+rVV10", "program": "dft", "energy_above_hull_meV_per_atom": 199, "band_gap_eV": 1.84, "magnetic_order": "ferromagnetic", "kind_of_order_is_decided_in_this_method": false}, "notes_on_the_results": {"notes": ["Both edges belong to the minority spin.", "The remaining notes are on the crystal's structure and ground state.", "Its volume ends 5% smaller than in the measured structure from which it began. The calculation leaves out thermal and zero-point expansion.", "The magnetic order is undecided, since the lowest states are too close to rank with confidence. The spins lie 8.2 Å or more apart and hardly couple, so they would be paramagnetic at all but the lowest temperatures."]}, "run_times": {"this_property": ["HSE06 single point with band energies (71 atoms, 12 k-points, bands at 6 k-points, spin-polarised): 2.7 min on 32 vCPUs (Intel Xeon)."]}}